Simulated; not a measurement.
{"formula": "AuSnF6", "space_group": "P-1", "property": "surface energy and band edges", "of": {"face": "(2 1 2)", "termination": "F, with 2 F at 0.11 Å beneath it as cut"}, "method": {"name": "r²SCAN+rVV10 on a slab, with HSE06 for the band edges that are marked so", "program": "dft", "known_error": "Magnets with a gap are untested, and on ten faces of other crystals ionisation energies were on average 0.8 eV too low in r²SCAN and 0.4 eV off in HSE06, and up to 1.7 and 1.1 too low."}, "notes": ["The slab was started in the crystal's magnetic order, and no other was tried at the face.", "The band edges are the crystal's own, and leave out the face's states in the gap.", "Layers, chains or molecules can stay where the learned potential left them, with forces under the limit, so the outer atoms' moves are unsure.", "The moments are sizes, for each element's outermost atoms, however deep those lie. Each is within a sphere whose radius is about 0.4 of its atom's shortest bond, so a change in that bond at the face changes the value by that alone.", "The slab's atoms weren't shaken in DFT, so any distortion that orders the orbitals at the face may have been missed. In our tests with a U on six faces whose ions have a choice of orbitals, shaking lowered two surface energies, by 12 and 23%.", "The slab is bare and stoichiometric. A learned potential (PET-OMat) chose its cut and starting positions, from which r²SCAN+rVV10 relaxed it, with its middle held. A reconstruction may have been missed.", "The remaining notes are on the crystal's structure and ground state.", "Without a U, the gap in r²SCAN+rVV10 of a compound with moments on an open d shell can be several times too narrow.", "With spin–orbit coupling a gap in r²SCAN+rVV10 is usually too narrow, so it needn't be nearer the real one than the gap without.", "r²SCAN+rVV10 can choose the wrong magnetic order, or give one to a crystal that really has none."], "caution": "Some of these results are doubtful; see the notes after them.", "structure": {"cell": {"a": 5.107, "b": 4.966, "c": 5.602, "alpha": 69.22, "beta": 86.57, "gamma": 60.28}, "sites": [["Au", "1a", 0, 0, 0], ["Sn", "1f", 0.5, 0, 0.5], ["F", "2i", 0.1342, 0.129, 0.2741], ["F", "2i", 0.2233, 0.2114, 0.7306], ["F", "2i", 0.4745, 0.4145, 0.285]], "relaxed_in": "r²SCAN+rVV10", "starting_structure": "a calculated one from the Alexandria database", "slab": {"atoms": 160, "thickness_A": 18.9, "surface_cell": {"a": 7.35, "b": 16.61, "gamma": 82.4}}}, "values": {"surface_energy_J_per_m2": 0.57, "ionisation_energy_eV": 8.55, "electron_affinity_eV": 7.02, "ionisation_energy_hse06_eV": 9.57, "electron_affinity_hse06_eV": 6.45, "gap_at_face_eV": 0.85, "filled_surface_states_above_valence_top_eV": 0.68, "tensile_surface_stress_averaged_over_directions_N_per_m": 0.5, "outer_atoms_move_out_from_slab_middle_A": {"F": 0.55}, "moment_within_spheres_of_topmost_atoms_μB": {"Au": 0.0}, "their_moment_within_spheres_in_the_crystal_μB": {"Au": 0.62}}, "ground_state": {"method": "r²SCAN+rVV10", "program": "dft", "energy_above_hull_meV_per_atom": 29, "magnetic_order": "antiferromagnetic"}, "notes_on_the_results": {"notes": ["Relaxing forms new Sn–F bonds of 2.08 Å in place of severed ones.", "It moves F atoms by up to 2.7 Å, so the values are of a face that has rearranged, and may no longer end as it was cut.", "The cut breaks 3.3 Au–F (2.12 Å) and 3.3 Sn–F (2.01 Å) bonds per nm², besides 3.3 Au–F (2.66 Å) contacts, for the two new faces together.", "The values leave out spin–orbit coupling, which takes the crystal's gap from 1.53 to 1.39 eV, and can move both band edges."]}, "run_times": {"this_property": ["The learned potential PET-OMat, first guess at the structure, which DFT may not use (16 atoms): 10 s on 4 vCPUs (Intel Xeon).", "The learned potential PET-OMat, screening and relaxations of candidate slabs, 5 runs: from 8 s (at most 96 atoms) to 8.1 min (at most 96 atoms, 14 faces) on 16 vCPUs, summing to 17 min.", "r²SCAN+rVV10 relaxation in a fixed cell, 8 runs (spin-polarised, cell with vacuum): from 74 s (48 atoms, 9 k-points, 6 steps) to 16 min (160 atoms, 6 k-points, 11 steps) on 16 vCPUs (Intel Xeon), summing to 58 min.", "r²SCAN+rVV10 single point, 14 runs (spin-polarised): from 13 s (16 atoms, 63 k-points) to 8.9 min (160 atoms, 8 k-points, cell with vacuum) on 16 vCPUs (Intel Xeon), summing to 37 min.", "r²SCAN+rVV10 single point with band energies, 5 runs (spin-polarised): from 7 s (16 atoms, 40 k-points, bands at 1 k-point) to 14 min (160 atoms, 8 k-points, bands at 17 k-points, cell with vacuum) on 16 vCPUs (Intel Xeon), summing to 35 min.", "HSE06 single point with band energies (16 atoms, 40 k-points, bands at 4 k-points, spin-polarised): 64 s on 16 vCPUs (AMD EPYC).", "HSE06 single point, 3 runs (spin-polarised, cell with vacuum): from 2.5 min (48 atoms, 4 k-points) to 16 min (112 atoms, 3 k-points) on 16 vCPUs (Intel Xeon), summing to 22 min.", "Together these used 45 vCPU-hours.", "These runs were for 4 cuts of its faces together."]}}